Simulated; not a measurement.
{"formula": "AgGaS2", "space_group": "I-42d", "property": "the elastic constants, and the bulk, shear and Young's moduli", "method": {"name": "small strains, starting from the crystal as relaxed in revPBE+D3", "program": "our DFT code", "run_in": "revPBE+D3", "as_run": ["Our DFT code strained the relaxed crystal, in revPBE+D3."], "in_general": "The cell is strained slightly along each independent direction, its atoms are relaxed, and the elastic constants are read from the stresses, in the ground state's own method and magnetic order. The moduli are Hill's means for a dense polycrystal at 0 K. They say how a perfect crystal gives at first, and nothing of when it yields or breaks. Our DFT code, VASP or ABINIT gives the forces and stresses, and our own scripts fit the constants to them. Outside our DFT code they also relax the atoms, and they correct VASP's stress for its cutoff."}, "notes": ["Our DFT code strained the relaxed crystal, in revPBE+D3."], "caution": "Some of these results are doubtful; see the notes after them.", "values": {"bulk_modulus_in_GPa": 66, "shear_modulus_in_GPa": 10, "Young's_modulus_in_GPa": 30}, "structure": {"cell": {"a": 5.725, "c": 10.252}, "sites": [["Ag", "4a", 0, 0, 0], ["Ga", "4b", 0, 0, 0.5], ["S", "8d", 0.2853, 0.25, 0.125]], "relaxed_in": "revPBE+D3", "starting_structure": "a measured one from the Crystallography Open Database"}, "notes_on_the_results": {"notes": ["Elastic constants in GPa (atoms relaxed under strains of about 1%, x along a and y in the plane of a and b): C₁₁ = 84.8, C₁₂ = 56.9, C₁₃ = 59.0, C₃₃ = 73.5, C₄₄ = 5.2, C₆₆ = 29.6.", "A polycrystal, by Hill's mean: bulk modulus 65.7 GPa, shear modulus 10.4 GPa, Young's modulus 29.7 GPa, Poisson's ratio 0.42. The crystal is so anisotropic that the mean is only a rough guide, since Reuss's and Voigt's bounds put the shear modulus between 8.3 and 12.6 GPa."]}, "run_times": {"this_calculation": ["Our DFT code, revPBE+D3 relaxation in a fixed cell for the elastic constants, 5 runs (8 atoms, 5×5×5 k-mesh): from 6 s (1 step) to 3.1 min (11 steps) on 4 vCPUs (Intel Xeon), summing to 8.0 min."]}}